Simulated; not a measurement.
{"material": "Li2MgIn", "structure_type": "space group Fm-3m", "space_group": "Fm-3m (225)", "method": "Plane-wave PAW DFT, on a perfect, fully ordered crystal. r²SCAN, PBEsol and RPBE each relaxed it at 0 K within its space group, and searched its primitive cell for a lower electronic or magnetic state. Each keeps its own lattice. The main method is r²SCAN, whose lattice and moments any further method takes, with no such search. Spin–orbit coupling is left out unless it's named. The linearised Boltzmann equation was solved with harmonic phonons and their couplings from density-functional perturbation theory. It leaves out thermal expansion, anharmonicity, defects, and scattering by other electrons or by spins. A mean resistivity is that of the mean conductivity. A mean free path is the Fermi surface's ρλ over the resistivity, unless it's weighted by the current.", "lab_check": "This method missed its lab check. At room temperature the main method differed from the measured phonon-limited resistivities of 10 compounds by a factor of 1.6 on average (7 too low). Studies of one compound can differ by 70%. It differed from 16 less certain values, most of which include defects' resistance, by a factor of 1.9 on average (15 too low).", "conventional_cell_by_method": {"r²SCAN": {"a_A": 6.6768}, "PBEsol": {"a_A": 6.6353}, "RPBE": {"a_A": 6.8187}}, "primitive_cell_in_r²SCAN": {"vectors_A": [[0.0, 3.3384, 3.3384], [3.3384, 0.0, 3.3384], [3.3384, 3.3384, 0.0]], "fractional_sites": [["Li", 0.25, 0.25, 0.25], ["Li", 0.75, 0.75, 0.75], ["Mg", 0.0, 0.0, 0.0], ["In", 0.5, 0.5, 0.5]]}, "by_method": {"r²SCAN": {"resistivity_uohm_cm": {"295 K": 8.77, "373 K": 11.4, "673 K": 21.2}, "at_295_K": {"mean_free_path_nm": 13.3, "current_weighted_mean_free_path_nm": 14.1}, "on_the_0_K_Fermi_surface": {"electron_phonon_coupling": 0.382, "transport_coupling": 0.363, "log_mean_phonon_meV": 14.8, "squared_plasma_energy_eV2": 45.2}}, "PBEsol": {"resistivity_uohm_cm": {"295 K": 8.97, "373 K": 11.7, "673 K": 21.7}, "at_295_K": {"mean_free_path_nm": 12.6, "current_weighted_mean_free_path_nm": 13.3}, "on_the_0_K_Fermi_surface": {"electron_phonon_coupling": 0.379, "transport_coupling": 0.36, "log_mean_phonon_meV": 14.7, "squared_plasma_energy_eV2": 43.9}}, "RPBE": {"resistivity_uohm_cm": {"295 K": 10.1, "373 K": 13.1, "673 K": 24.3}, "at_295_K": {"mean_free_path_nm": 11.4, "current_weighted_mean_free_path_nm": 12.0}, "on_the_0_K_Fermi_surface": {"electron_phonon_coupling": 0.415, "transport_coupling": 0.388, "log_mean_phonon_meV": 13.4, "squared_plasma_energy_eV2": 42.4}}, "r²SCAN with spin–orbit coupling": {"resistivity_uohm_cm": {"295 K": 9.03, "373 K": 11.7, "673 K": 21.9}, "at_295_K": {"mean_free_path_nm": 13.0, "current_weighted_mean_free_path_nm": 13.7}, "on_the_0_K_Fermi_surface": {"electron_phonon_coupling": 0.384, "transport_coupling": 0.365, "log_mean_phonon_meV": 14.7, "squared_plasma_energy_eV2": 44.2}}}, "mean_resistivity_at_295_K": {"range_across_methods_as_percent_of_their_mean": 15.0, "over_copper's_in_the_same_functional": {"r²SCAN": 5.29, "PBEsol": 5.53, "RPBE": 5.44, "r²SCAN with spin–orbit coupling": 5.45}}, "convergence_in_r²SCAN_at_295_K": {"meshes": {"electrons": [16, 16, 16], "phonons": [4, 4, 4], "scattering": [16, 16, 16]}, "compared_with": "only a scattering mesh of half the divisions", "largest_change_of_the_resistivity_along_an_axis_percent": 0.2}, "run_times": ["r²SCAN relaxation of the crystal, with a search for lower electronic states, in the DFT code (4 atoms): 18 s on 32 vCPUs (Intel Xeon).", "PBEsol relaxation of the crystal, with a search for lower electronic states, in the DFT code (4 atoms): 18 s on 32 vCPUs (Intel Xeon).", "RPBE relaxation of the crystal, with a search for lower electronic states, in the DFT code (4 atoms): 19 s on 32 vCPUs (Intel Xeon).", "r²SCAN phonons and phonon-limited resistivity, in the DFT code (4 atoms): 235 s on 32 vCPUs (Intel Xeon).", "PBEsol phonons and phonon-limited resistivity, in the DFT code, 2 runs (4 atoms): 34 to 37 s each on one H100.", "RPBE phonons and phonon-limited resistivity, in the DFT code, 2 runs (4 atoms): 37 to 38 s each on one H100.", "r²SCAN with spin–orbit coupling phonons and phonon-limited resistivity, in the DFT code (4 atoms): 61 s on one H100.", "r²SCAN phonons and phonon-limited resistivity, in the DFT code (4 atoms): 37 s on one H100.", "r²SCAN with spin–orbit coupling phonons and phonon-limited resistivity, in the DFT code (4 atoms): 833 s on 32 vCPUs (Intel Xeon)."]}